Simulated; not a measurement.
{"material": "amorphous SiO₂/largely crystalline HfO₂ with an oxide layer of 75% La and 25% P", "family": "dipole layers between amorphous silica and largely crystalline hafnia", "design": {"dopant": "La", "codopant": "P", "share": 25}, "added_cations_1e14_per_cm2": {"La": 5.44, "P": 1.81}, "method": "Learned potentials made this structure. NEP89 quenched the two films, and PET-MAD relaxed them, and then, with every mass set to 25 u, melted the middle of the stack at 5000 K, held it at 3200 K for 4.5 ps, cooled it to 1400 K in 9 ps and then to 100 K, and relaxed it. r²SCAN at 500 eV (PAW, Γ point, dipole correction) then relaxed it for up to 12 steps, towards 0.12 eV/Å. Atoms tagged 0 stayed where the potentials put them, and those tagged 2 moved as one body. The undoped stacks' and crystalline oxides' values were calculated beforehand in the DFT code, with the same PAW files. A threshold shift is the vacuum step of a blank, which is the same stack with a layer of HfO₂, less this stack's. In trials with P alone, no chain of bonds joined the silica to the hafnia in 3 of 16 cells. The shift of such a cell is that of two separate faces with the oxide between them, and not of a bonded gate stack.", "check_against_measurements": "This method missed its check: for six elements, differences between mean shifts were 0.32 V off, where 0.25 was allowed and predicting no change gives 0.44. That supports a large change's direction, and not its size. The other quantities are unchecked. No measured shift was compared for P.", "limits": "There is no silicon channel, gate metal or fixed charge, and the layer was put at the interface by hand. The potentials have no explicit long-range electrostatics. PET-MAD's energies favour large dipoles more than r²SCAN's do, so it probably exaggerates differences between layers. The slab's free faces can set its gap. The melt's height is fixed by an assumed volume for each oxide, which the added thickness mostly repeats.", "note": "This is one small glass. Its step scatters from glass to glass by 0.6 to 1.2 V, depending on the layer, so only the mean of many is a prediction. A state's shares are as the DFT code divides it among the atoms, and another division would give other shares.", "zero_of_the_shifts": "The blank only adds HfO₂ to HfO₂, which should shift nothing, yet its vacuum step lies 0.26 ± 0.05 V from that of the stack with no layer, for an unknown cause. So the zero of these shifts is unsure by about that much, and those from the blank were mostly more negative than the measured ones.", "threshold_shift_of_all_cells_V": {"mean": -0.515, "standard_error": 0.074, "cells": 128, "mean_from_the_stack_with_no_layer": -0.25}, "r2SCAN": {"vacuum_step_hafnia_less_silica_eV": -0.324, "slab_gap_eV": 4.356, "highest_filled_state_shares": {"Si": 0.0, "O": 0.95, "Hf": 0.05, "P": 0.0, "La": 0.0}, "lowest_empty_state_shares": {"Si": 0.23, "O": 0.63, "Hf": 0.01, "P": 0.0, "La": 0.13}, "threshold_shift_V": -1.281, "largest_force_left_eV_per_angstrom": 0.263, "dopants": {"La": {"effective_coordination_number": 5.37, "oxygen_bond_angstrom": 2.427, "share_of_its_oxygens_on_Si": 0.4, "share_of_its_oxygens_on_Hf": 0.53}, "P": {"effective_coordination_number": 3.91, "oxygen_bond_angstrom": 1.541, "share_of_its_oxygens_on_Si": 0.25, "share_of_its_oxygens_on_Hf": 0.25}}, "Si_O_Si_bridges": 41, "oxygens_on_one_Si": 13, "O_O_bonds": 0}, "structure_from_the_learned_potentials": {"cell_angstrom": [10.5, 10.5, 30.0], "elements": "Si Si O O Si O O Si O Si Si Si O O O O Si Si O O O O Si O O O O O Si O Si O O O O O Si O Si O Si O O O O O O O O O Si O Si Si Si Si O Si O O O O O Si Si O O O O O O Si O Hf O Hf O O O O O O O O O Hf O Hf Hf O O O O O O Hf Hf O Hf Hf O O O O O O Hf Hf O Hf Hf Hf O O Hf O Hf O O Hf O Hf O O Hf Hf O Hf O O O O O O Hf O O O O Hf O Hf O O O O O O P O O P La O O O O La O La O La La O La O", "tags": "0110000100011010001011010101101001010110101110000001011100011110110101012221211111212112122112121111211222211121222122222222121122211122112211111111111111111111111111", "positions_angstrom": [[4.136, 7.156, 6.518], [0.838, 7.987, 13.329], [2.855, 2.645, 12.822], [8.192, 3.64, 8.836], [0.783, 10.255, 6.17], [3.46, 0.611, 9.202], [5.888, 6.121, 8.736], [2.657, 4.277, 12.595], [10.328, 5.417, 8.115], [1.398, 2.364, 6.663], [1.23, 7.497, 6.089], [6.839, 7.63, 13.109], [0.756, 9.554, 13.759], [1.045, 3.868, 6.239], [2.211, 3.235, 9.723], [9.166, 0.664, 9.035], [3.33, 0.616, 7.594], [4.938, 7.411, 9.133], [7.694, 7.022, 14.464], [4.761, 0.127, 7.055], [7.773, 2.014, 11.091], [6.998, 3.799, 14.828], [5.347, 4.935, 7.714], [3.486, 0.326, 11.805], [4.253, 4.158, 8.623], [5.311, 7.32, 13.173], [7.31, 9.97, 7.271], [1.458, 6.603, 10.023], [9.138, 6.807, 11.339], [4.71, 5.647, 6.399], [8.615, 2.232, 9.79], [0.608, 2.029, 8.044], [0.932, 1.259, 5.534], [1.23, 0.924, 10.487], [3.703, 7.352, 8.076], [3.532, 4.755, 11.28], [5.804, 9.42, 7.339], [4.588, 2.51, 10.849], [10.135, 3.89, 11.92], [8.168, 1.87, 6.889], [0.992, 2.241, 9.61], [9.794, 10.191, 6.766], [1.111, 4.444, 12.117], [0.911, 6.926, 14.527], [2.244, 7.617, 12.434], [0.265, 6.257, 5.645], [1.03, 7.616, 7.718], [5.348, 8.243, 6.271], [2.071, 10.156, 7.188], [5.714, 8.797, 8.843], [7.937, 3.423, 7.262], [10.143, 2.929, 10.373], [8.584, 0.428, 7.513], [2.614, 0.061, 10.472], [3.736, 3.678, 10.079], [2.525, 7.563, 10.819], [6.418, 3.913, 7.086], [10.377, 4.962, 6.552], [2.784, 7.264, 5.661], [4.129, 7.338, 10.538], [9.196, 5.172, 11.575], [9.726, 2.87, 13.067], [2.875, 10.029, 16.031], [0.256, 6.779, 8.883], [4.142, 1.76, 12.265], [10.118, 7.617, 12.301], [2.973, 2.084, 6.965], [9.453, 7.194, 9.777], [0.846, 8.879, 5.319], [5.965, 3.558, 17.077], [8.918, 4.305, 6.308], [1.756, 9.431, 17.02], [3.649, 0.325, 24.617], [10.269, 7.323, 23.154], [6.135, 2.074, 22.854], [8.854, 5.7, 20.479], [6.132, 5.572, 22.861], [4.752, 7.363, 21.02], [4.579, 1.914, 18.89], [9.65, 3.797, 20.899], [6.112, 8.273, 16.119], [10.151, 9.05, 19.07], [0.883, 9.071, 22.861], [4.628, 5.505, 18.886], [0.881, 5.574, 22.867], [0.833, 7.32, 18.965], [8.962, 0.986, 15.364], [2.356, 2.074, 24.246], [8.631, 0.134, 17.226], [8.897, 3.822, 24.622], [8.858, 2.078, 22.658], [7.601, 7.388, 20.514], [7.557, 0.194, 20.885], [3.611, 2.08, 22.662], [4.934, 9.235, 18.993], [10.268, 3.823, 23.151], [3.277, 2.071, 20.482], [2.28, 0.259, 20.766], [1.784, 3.689, 17.842], [8.758, 1.963, 20.572], [6.133, 9.072, 22.858], [9.675, 6.192, 18.681], [1.775, 1.943, 18.93], [3.609, 9.071, 22.665], [3.647, 3.823, 24.62], [8.855, 5.572, 22.665], [2.355, 5.572, 24.25], [3.586, 9.078, 20.479], [4.793, 0.355, 21.008], [8.715, 9.019, 20.528], [2.354, 9.072, 24.249], [0.77, 0.289, 19.343], [8.897, 0.326, 24.612], [8.896, 7.323, 24.624], [7.604, 9.071, 24.246], [10.156, 7.304, 21.006], [10.272, 0.323, 23.145], [6.456, 3.822, 24.672], [3.606, 5.572, 22.664], [7.606, 2.074, 24.242], [3.646, 7.322, 24.619], [5.021, 0.324, 23.148], [6.458, 0.325, 24.672], [1.206, 3.821, 24.678], [3.517, 5.63, 20.529], [7.604, 5.572, 24.249], [7.627, 5.437, 16.702], [5.779, 3.785, 19.137], [1.208, 0.324, 24.672], [1.206, 7.325, 24.682], [6.456, 7.324, 24.674], [1.121, 7.949, 16.954], [10.107, 0.375, 21.04], [2.427, 3.974, 20.083], [5.018, 3.823, 23.146], [8.858, 9.069, 22.664], [4.794, 3.778, 20.988], [2.225, 9.4, 18.634], [0.884, 2.075, 22.858], [5.018, 7.321, 23.148], [3.018, 2.924, 16.52], [6.176, 0.353, 19.39], [7.031, 2.316, 19.71], [2.343, 7.304, 20.303], [5.228, 1.584, 13.422], [0.517, 0.054, 17.013], [6.734, 0.787, 17.308], [7.626, 7.303, 11.74], [7.368, 8.358, 15.29], [1.67, 5.685, 17.996], [0.26, 3.701, 16.622], [6.502, 4.626, 16.034], [6.291, 7.254, 18.584], [5.314, 5.539, 15.736], [7.23, 5.032, 19.539], [7.12, 9.17, 13.909], [9.435, 1.281, 18.738], [7.577, 1.929, 13.544], [2.179, 9.05, 10.275], [3.715, 6.918, 14.769], [8.584, 8.784, 16.092], [4.567, 1.444, 16.39], [0.659, 1.076, 14.811], [7.624, 9.404, 18.721], [10.1, 5.831, 16.252], [3.05, 5.053, 13.894]]}, "structure_after_r2SCAN": {"cell_angstrom": [10.5, 10.5, 30.0], "elements": "Si Si O O Si O O Si O Si Si Si O O O O Si Si O O O O Si O O O O O Si O Si O O O O O Si O Si O Si O O O O O O O O O Si O Si Si Si Si O Si O O O O O Si Si O O O O O O Si O Hf O Hf O O O O O O O O O Hf O Hf Hf O O O O O O Hf Hf O Hf Hf O O O O O O Hf Hf O Hf Hf Hf O O Hf O Hf O O Hf O Hf O O Hf Hf O Hf O O O O O O Hf O O O O Hf O Hf O O O O O O P O O P La O O O O La O La O La La O La O", "tags": "0110000100011010001011010101101001010110101110000001011100011110110101012221211111212112122112121111211222211121222122222222121122211122112211111111111111111111111111", "positions_angstrom": [[4.136, 7.156, 6.518], [0.683, 7.996, 13.153], [2.879, 2.673, 12.756], [8.192, 3.64, 8.836], [0.783, 10.255, 6.17], [3.46, 0.611, 9.202], [5.888, 6.121, 8.736], [2.638, 4.316, 12.566], [10.328, 5.417, 8.115], [1.398, 2.364, 6.663], [1.23, 7.497, 6.089], [6.74, 7.698, 12.747], [0.911, 9.508, 13.618], [1.045, 3.868, 6.239], [2.229, 3.259, 9.701], [9.166, 0.664, 9.035], [3.33, 0.616, 7.594], [4.938, 7.411, 9.133], [7.659, 6.953, 13.968], [4.761, 0.127, 7.055], [7.78, 1.973, 11.014], [7.263, 3.894, 14.256], [5.347, 4.935, 7.714], [3.472, 0.346, 11.799], [4.253, 4.158, 8.623], [5.208, 7.491, 12.885], [7.31, 9.97, 7.271], [1.43, 6.588, 10.005], [9.064, 6.963, 11.134], [4.71, 5.647, 6.399], [8.642, 2.232, 9.746], [0.608, 2.029, 8.044], [0.932, 1.259, 5.534], [1.231, 0.955, 10.487], [3.703, 7.352, 8.076], [3.596, 4.767, 11.298], [5.804, 9.42, 7.339], [4.612, 2.506, 10.801], [10.14, 4.049, 11.791], [8.168, 1.87, 6.889], [1.006, 2.274, 9.606], [9.794, 10.191, 6.766], [1.153, 4.474, 11.925], [0.357, 6.793, 14.153], [2.154, 7.503, 12.389], [0.265, 6.257, 5.645], [1.03, 7.616, 7.718], [5.348, 8.243, 6.271], [2.071, 10.156, 7.188], [5.714, 8.797, 8.843], [7.937, 3.423, 7.262], [10.142, 2.968, 10.314], [8.584, 0.428, 7.513], [2.602, 0.061, 10.47], [3.752, 3.695, 10.084], [2.493, 7.55, 10.801], [6.418, 3.913, 7.086], [10.377, 4.962, 6.552], [2.784, 7.264, 5.661], [4.087, 7.326, 10.502], [9.24, 5.338, 11.409], [9.764, 3.052, 12.957], [3.449, 9.67, 15.404], [0.256, 6.779, 8.883], [4.168, 1.774, 12.213], [10.015, 7.92, 11.987], [2.973, 2.084, 6.965], [9.402, 7.298, 9.573], [0.846, 8.879, 5.319], [6.113, 3.38, 16.393], [8.918, 4.305, 6.308], [2.248, 9.295, 16.396], [4.046, 0.139, 23.94], [10.666, 7.136, 22.476], [6.532, 1.887, 22.176], [9.225, 5.507, 19.835], [6.53, 5.386, 22.184], [5.116, 7.179, 20.326], [4.91, 1.744, 18.25], [10.044, 3.611, 20.228], [6.294, 8.162, 15.769], [10.527, 8.852, 18.312], [1.281, 8.885, 22.184], [4.979, 5.306, 18.213], [1.278, 5.387, 22.19], [1.165, 7.077, 18.187], [9.279, 0.893, 14.906], [2.753, 1.888, 23.568], [9.004, -0.08, 16.648], [9.295, 3.636, 23.945], [9.255, 1.892, 21.981], [8.011, 7.207, 19.964], [7.946, 0.032, 20.262], [4.008, 1.894, 21.984], [5.293, 9.091, 18.36], [10.666, 3.637, 22.473], [3.634, 1.903, 19.844], [2.654, 0.082, 20.153], [2.11, 3.417, 17.159], [9.136, 1.778, 19.902], [6.531, 8.886, 22.181], [9.918, 6.033, 17.984], [2.077, 1.797, 18.376], [4.007, 8.885, 21.988], [4.044, 3.636, 23.943], [9.253, 5.386, 21.988], [2.752, 5.385, 23.573], [3.937, 8.911, 19.801], [5.163, 0.188, 20.351], [9.125, 8.837, 19.864], [2.752, 8.885, 23.572], [1.165, 0.093, 18.71], [9.295, 0.139, 23.935], [9.293, 7.136, 23.946], [8.001, 8.885, 23.569], [10.574, 7.11, 20.296], [10.669, 0.137, 22.468], [6.853, 3.635, 23.994], [4.003, 5.386, 21.986], [8.003, 1.888, 23.565], [4.043, 7.136, 23.941], [5.419, 0.137, 22.47], [6.856, 0.138, 23.994], [1.603, 3.635, 24.0], [3.89, 5.447, 19.868], [8.001, 5.385, 23.571], [7.637, 5.372, 16.255], [6.134, 3.593, 18.484], [1.606, 0.138, 23.994], [1.603, 7.139, 24.004], [6.853, 7.137, 23.997], [1.793, 7.76, 16.277], [10.48, 0.154, 20.374], [2.796, 3.839, 19.353], [5.415, 3.636, 22.469], [9.255, 8.883, 21.986], [5.146, 3.584, 20.314], [2.674, 9.316, 18.007], [1.281, 1.888, 22.181], [5.416, 7.134, 22.47], [3.046, 2.375, 15.755], [6.56, 0.177, 18.784], [7.418, 2.135, 19.014], [2.72, 7.08, 19.472], [5.289, 1.561, 13.328], [1.034, -0.092, 16.425], [7.11, 0.582, 16.69], [7.5, 7.388, 11.361], [7.497, 8.247, 14.875], [1.79, 5.391, 17.164], [0.488, 3.201, 16.074], [6.589, 4.559, 15.46], [6.629, 7.074, 18.093], [5.388, 5.421, 15.14], [7.564, 4.826, 19.0], [7.172, 9.169, 13.58], [9.826, 1.081, 18.102], [7.762, 1.806, 13.356], [2.161, 9.052, 10.28], [3.746, 6.995, 14.596], [8.791, 8.597, 15.556], [4.887, 1.086, 15.82], [1.042, 1.288, 14.442], [7.976, 9.212, 18.154], [10.079, 5.32, 15.666], [2.801, 5.067, 13.92]]}, "run_times": ["melt and quench of 2 cells with the learned potential PET-MAD, 64 runs (166 atoms): 2,518 to 6,995 s each on 4 vCPUs (AMD EPYC, Intel Xeon).", "r²SCAN relaxation, 128 runs (166 atoms): 120 to 967 s each on 16 vCPUs (AMD EPYC, Intel Xeon).", "HSE06 single point, 4 runs (166 atoms): 465 to 1,938 s each on 16 vCPUs (AMD EPYC, Intel Xeon)."]}